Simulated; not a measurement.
{"formula": "MgAl2Te4", "space_group": "R-3m", "property": "one free layer's structure and bands, and the energy to peel it off the crystal", "method": {"name": "r²SCAN+rVV10, with HSE06 for the gap that is marked so", "program": "dft", "known_error": "In our tests its exfoliation energies lay within the wide scatter of measurements for three crystals and 35% under the one measurement for a fourth, the gaps of 11 monolayers were on average a fifth narrower than tunnelling spectra give on a substrate (which itself narrows them), and the ionisation energies of three dichalcogenides were within 0.15 eV of the usual values on a substrate, so that with the narrow gaps their affinities came out 0.4 to 0.6 eV too large, while wide-gap BN's ionisation energy was 1.5 eV too small. Those tests were all without HSE06."}, "notes": ["The layer's other figures leave out spin–orbit coupling.", "The shortest contact between the crystal's layers is Te–Te.", "The layer was relaxed with about 14 Å of vacuum between its images, keeping its symmetry, and wasn't tested for distortions or unstable vibrations. Its cell is converged to about 0.3% by its stress, with any steps made between relaxations in fixed cells.", "The space group and the ground state are the bulk crystal's, as are the sizes of the errors in the later notes, though their warnings about the method hold for the layer too.", "The remaining notes are on the crystal's structure and ground state.", "Without spin–orbit coupling, a narrow gap in r²SCAN+rVV10 of a compound of Sb, Te, Hg or Tl can be too wide as well as too narrow.", "With spin–orbit coupling a gap in r²SCAN+rVV10 is usually too narrow, so it needn't be nearer the real one than the gap without."], "caution": "Some of these results are doubtful; see the notes after them.", "structure": {"free_layer": {"layer_group_in_its_standard_setting": "p-3m1", "cell": {"a": 4.218, "b": 4.218, "gamma": 120.0}, "columns": ["element", "x", "y", "height_Å"], "atoms": [["Mg", 0.0, 0.0, 0.0], ["Al", 0.3333, 0.6667, -4.065], ["Al", 0.6667, 0.3333, 4.065], ["Te", 0.0, 0.0, -5.244], ["Te", 0.3333, 0.6667, -1.548], ["Te", 0.6667, 0.3333, 1.548], ["Te", 0.0, 0.0, 5.244]], "relaxed_in": "r²SCAN+rVV10"}, "bulk_crystal": {"cell": {"a": 4.218, "c": 42.175}, "sites": [["Mg", "3a", 0, 0, 0], ["Al", "6c", 0, 0, 0.237], ["Te", "6c", 0, 0, 0.1243], ["Te", "6c", 0, 0, 0.2966]], "relaxed_in": "r²SCAN+rVV10", "starting_structure": "a calculated one from the Alexandria database"}}, "values": {"exfoliation_energy_meV_per_Å2": 14.1, "exfoliation_energy_meV_per_atom": 31, "layer_band_gap_eV": 1.31, "layer_gap_is_direct": null, "layer_least_direct_gap_eV": 1.34, "layer_least_direct_gap_at": "Γ", "layer_band_gap_hse06_eV": 1.58, "layer_band_gap_with_spin_orbit_eV": 1.05, "layer_ionisation_energy_eV": 4.66, "layer_electron_affinity_eV": 3.35, "layer_magnetic_order": "none", "layer_thickness_between_outermost_nuclei_Å": 10.49, "layer_strain_when_freed_percent": 0.0, "layer_spacing_in_the_crystal_Å": 14.06, "shortest_contact_between_layers_Å": 4.32}, "ground_state": {"method": "r²SCAN+rVV10", "program": "dft", "energy_above_hull_meV_per_atom": 32, "magnetic_order": "none"}, "notes_on_the_results": {"notes": ["The layer's gap comes out indirect, with its valence top at a point 0.1 of the way from Γ to M and its conduction bottom at a point 0.9 of the way from Γ to M, but by under 0.1 eV, too little for the method to settle.", "In HSE06, by the DFT code, at the same positions and without spin–orbit coupling, the layer's gap is 1.58 eV, direct or nearly so. The crystal's gap in HSE06 is 1.43 eV.", "In the DFT code's r²SCAN+rVV10, the layer's gap is 1.05 eV with spin–orbit coupling and 1.31 eV without.", "The remaining notes are on the crystal's structure and ground state.", "The crystal lies 32 meV per atom above another structure of this formula, one built by analogy with a form of ZnAl₂Te₄, in space group I-4."]}, "run_times": {"this_property": ["r²SCAN+rVV10 single point, 6 runs (7 atoms): from 5 s (25 k-points, cell with vacuum) to 9 s (72 k-points) on 4 vCPUs (Intel Xeon), summing to 44 s.", "r²SCAN+rVV10 relaxation in a fixed cell, 2 runs (7 atoms, 36 k-points, cell with vacuum): 7 s (2 steps) and 10 s (5 steps) on 4 vCPUs (Intel Xeon).", "r²SCAN+rVV10 single point with band energies, 4 runs (7 atoms, 36 k-points, cell with vacuum): from 10 s (bands at 32 k-points) to 16 s (bands at 48 k-points) on 4 vCPUs (Intel Xeon), summing to 49 s.", "HSE06 single point with band energies, 2 runs (7 atoms, bands at 4 k-points): 19 s (100 k-points) and 44 s (98 k-points, cell with vacuum) on 16 vCPUs (Intel Xeon).", "r²SCAN+rVV10+SOC single point with band energies, 2 runs (7 atoms, 25 k-points, cell with vacuum): 10 s (with a search for the band edges over many further k-points) and 11 s (bands at 13 k-points) on 16 vCPUs (Intel Xeon).", "Together these used 30 vCPU-minutes."]}}